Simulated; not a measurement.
{"formula": "Rb2AuGaH6", "space_group": "Cm", "property": "spin–orbit splittings at the band edges", "method": {"name": "r²SCAN with spin–orbit coupling", "program": "dft", "known_error": "In our tests on 11 semiconductors with no atom heavier than tellurium, r²SCAN's split-off energies were typically 5% under the measured ones (in Carrier and Wei, arXiv:cond-mat/0403409), while its gaps are usually too narrow, and its spin splittings have had only one test against measurement (Sakano et al., arXiv:1205.3005)."}, "notes": ["The bands, and so the gap, were made self-consistent with spin–orbit coupling, with no atom moved.", "Coordinates of k are in the reciprocal axes of the conventional cell.", "The remaining notes are on the crystal's structure and ground state.", "The gap in r²SCAN is typically 20 to 30% too narrow, by our tests.", "With spin–orbit coupling a gap in r²SCAN is usually too narrow, so it needn't be nearer the real one than the gap without."], "values": {"r²SCAN_gap_without_the_coupling_eV": 4.25, "r²SCAN_gap_with_the_coupling_eV": 4.09, "valence_top_at": "near k = (0.5, 0.54, −0.23)", "conduction_bottom_at": "near k = (0, 0.46, 0)", "valence_spin_splitting_meV": 19, "conduction_spin_splitting_meV": 170}, "structure": {"cell": {"a": 8.514, "b": 8.515, "c": 6.152, "beta": 125.43}, "sites": [["Rb", "4b", 0, 0.2457, 0], ["Au", "2a", 0.0841, 0, 0.586], ["Ga", "2a", 0.5141, 0, 0.513], ["H", "2a", 0.2198, 0, 0.9133], ["H", "2a", 0.6495, 0, 0.4127], ["H", "2a", 0.6517, 0, 0.8313], ["H", "2a", 0.9466, 0, 0.2598], ["H", "4b", 0.3898, 0.1555, 0.4186]], "relaxed_in": "r²SCAN", "starting_structure": "a calculated one from the Alexandria database"}, "ground_state": {"method": "r²SCAN", "program": "dft", "energy_above_hull_meV_per_atom": 32, "magnetic_order": "none"}, "notes_on_the_results": {"notes": ["Without the coupling, neither edge is a threefold level that lies clear of the other bands, so no split-off energy is given.", "Spins at the valence edge: the band's two branches lie 19 meV apart. The edge is a valley away from the k-points at which time reversal makes them meet, so it has no linear coefficient. Of such points the band comes nearest to the edge at the zone-boundary point k = (0.5, 0.5, −0.5), 17 meV lower, near which its branches part by 2αk, with α of 0.12 eV Å roughly along [3 −2 0], 0.06 roughly along [0 1 −2], and next to nothing at right angles to both.", "Spins at the conduction edge: the band's two branches lie 170 meV apart, with their spins roughly along [1 0 2]. The edge is a valley away from the k-points at which time reversal makes them meet, so it has no linear coefficient. Of such points the band comes nearest to the edge at the zone-boundary point k = (0.5, 0.5, −0.5), 58 meV higher, near which its branches part by 2αk, with α of 0.97 eV Å roughly along [3 2 2], 0.12 roughly along [0 0 1], and next to nothing at right angles to both."]}, "run_times": {"this_property": ["r²SCAN+SOC single point with band energies (10 atoms, 60 k-points, with a search for the band edges over many further k-points): 30 s on 16 vCPUs (Intel Xeon)."]}}